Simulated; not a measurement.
{"material": "amorphous SiO₂/largely crystalline HfO₂ with an oxide layer of 75% Li and 25% Na", "family": "dipole layers between amorphous silica and largely crystalline hafnia", "design": {"dopant": "Li", "codopant": "Na", "share": 25}, "added_cations_1e14_per_cm2": {"Li": 5.44, "Na": 1.81}, "method": "Learned potentials made this structure. NEP89 quenched the two films, and PET-MAD relaxed them, and then, with every mass set to 25 u, melted the middle of the stack at 5000 K, held it at 3200 K for 4.5 ps, cooled it to 1400 K in 9 ps and then to 100 K, and relaxed it. r²SCAN at 500 eV (PAW, Γ point, dipole correction) then relaxed it for up to 12 steps, towards 0.12 eV/Å. Atoms tagged 0 stayed where the potentials put them, and those tagged 2 moved as one body. The undoped stacks' and crystalline oxides' values were calculated beforehand in the DFT code, with the same PAW files. A threshold shift is the vacuum step of a blank, which is the same stack with a layer of HfO₂, less this stack's.", "check_against_measurements": "This method missed its check: for six elements, differences between mean shifts were 0.32 V off, where 0.25 was allowed and predicting no change gives 0.44. That supports a large change's direction, and not its size. The other quantities are unchecked. No measured shift was compared for Li. No measured shift was compared for Na.", "limits": "There is no silicon channel, gate metal or fixed charge, and the layer was put at the interface by hand. The potentials have no explicit long-range electrostatics. PET-MAD's energies favour large dipoles more than r²SCAN's do, so it probably exaggerates differences between layers. The slab's free faces can set its gap. The melt's height is fixed by an assumed volume for each oxide, which the added thickness mostly repeats.", "note": "This is one small glass. Its step scatters from glass to glass by 0.6 to 1.2 V, depending on the layer, so only the mean of many is a prediction. A state's shares are as the DFT code divides it among the atoms, and another division would give other shares.", "zero_of_the_shifts": "The blank only adds HfO₂ to HfO₂, which should shift nothing, yet its vacuum step lies 0.26 ± 0.05 V from that of the stack with no layer, for an unknown cause. So the zero of these shifts is unsure by about that much, and those from the blank were mostly more negative than the measured ones.", "threshold_shift_of_all_cells_V": {"mean": -1.028, "standard_error": 0.078, "cells": 127, "mean_from_the_stack_with_no_layer": -0.762}, "r2SCAN": {"vacuum_step_hafnia_less_silica_eV": -0.058, "slab_gap_eV": 4.311, "highest_filled_state_shares": {"O": 0.95, "Si": 0.0, "Hf": 0.05, "Li": 0.0, "Na": 0.0}, "lowest_empty_state_shares": {"O": 0.66, "Si": 0.25, "Hf": 0.03, "Li": 0.03, "Na": 0.02}, "threshold_shift_V": -1.442, "largest_force_left_eV_per_angstrom": 0.114, "dopants": {"Li": {"effective_coordination_number": 3.61, "oxygen_bond_angstrom": 2.026, "share_of_its_oxygens_on_Si": 0.68, "share_of_its_oxygens_on_Hf": 0.59}, "Na": {"effective_coordination_number": 4.0, "oxygen_bond_angstrom": 2.411, "share_of_its_oxygens_on_Si": 0.5, "share_of_its_oxygens_on_Hf": 0.75}}, "Si_O_Si_bridges": 42, "oxygens_on_one_Si": 13, "O_O_bonds": 0}, "structure_from_the_learned_potentials": {"cell_angstrom": [10.5, 10.5, 28.0], "elements": "O Si O O O O Si O O O Si O O O Si O O Si O Si O Si O O O Si O Si Si O Si Si O O O O Si O O O O O Si O O O O O Si Si Si Si O O O O O O O O Si O O Si Si Si O O Si O Si O O Hf O Hf Hf Hf Hf O Hf O Hf Hf O O Hf O Hf O Hf O Hf O O Hf O O O Hf O Hf O O O O O O O O O O Hf O O O O O O O O O O O Hf Hf Hf O Hf O O Hf O O O O Hf O Hf O Hf O O O Li O Li Li O Na Li Li O O Li Na", "tags": "010100001001101001000101011101000010001111011110110101011011111010010011112211221221121212112222111112212221122121222111122212211112121112222121111111111111", "positions_angstrom": [[2.121, 7.28, 5.425], [6.732, 8.982, 10.07], [10.264, 1.556, 8.16], [9.406, 5.855, 17.938], [2.691, 8.242, 7.914], [8.355, 8.876, 6.98], [4.831, 10.38, 6.309], [0.05, 10.174, 6.199], [7.447, 9.582, 12.73], [6.27, 8.581, 8.547], [0.687, 0.964, 6.936], [0.333, 9.481, 13.832], [1.404, 2.247, 10.049], [10.127, 7.461, 5.796], [0.794, 9.136, 12.342], [0.096, 8.623, 8.212], [5.405, 4.219, 6.575], [4.875, 5.461, 10.365], [1.073, 3.748, 7.765], [0.381, 2.865, 8.919], [3.674, 9.359, 5.73], [10.054, 4.765, 10.897], [3.021, 3.514, 5.902], [8.818, 5.713, 10.48], [0.8, 4.905, 5.441], [5.087, 7.722, 15.159], [4.256, 4.065, 10.942], [5.775, 9.638, 12.692], [0.868, 6.426, 6.009], [1.644, 0.001, 11.799], [1.425, 3.586, 6.19], [3.498, 0.993, 8.531], [4.831, 1.484, 5.835], [4.603, 10.494, 7.901], [5.17, 0.541, 13.069], [6.742, 6.724, 6.818], [9.913, 8.779, 6.75], [4.023, 2.496, 8.133], [3.423, 0.728, 10.114], [2.507, 5.315, 12.484], [2.748, 10.427, 16.921], [8.061, 6.175, 12.97], [6.857, 8.356, 7.062], [3.702, 6.579, 10.637], [0.983, 5.459, 10.556], [9.785, 3.6, 9.788], [6.193, 5.633, 11.303], [1.055, 6.288, 7.627], [2.07, 6.506, 11.245], [7.691, 6.334, 11.428], [1.317, 7.613, 8.517], [1.666, 0.985, 16.346], [0.813, 2.128, 5.786], [9.901, 9.055, 11.469], [2.126, 0.716, 7.679], [1.636, 7.689, 12.419], [5.425, 9.21, 11.063], [6.137, 9.443, 6.066], [9.232, 0.942, 12.365], [1.675, 7.712, 10.064], [2.242, 1.345, 11.085], [2.771, 2.413, 12.235], [7.674, 9.906, 18.815], [5.452, 5.758, 7.188], [8.653, 10.101, 11.691], [3.242, 7.932, 6.397], [4.287, 6.706, 6.581], [7.778, 10.233, 10.277], [4.372, 2.923, 6.59], [5.309, 5.519, 8.795], [3.412, 3.958, 12.348], [7.514, 7.757, 10.716], [1.909, 1.408, 14.803], [9.49, 10.286, 17.88], [2.482, 3.34, 20.554], [4.232, 4.755, 21.04], [5.705, 3.166, 18.464], [7.471, 5.692, 16.954], [4.232, 10.002, 21.053], [5.986, 5.867, 20.76], [6.118, 8.75, 18.369], [9.481, 3.337, 20.558], [0.732, 4.752, 21.04], [2.38, 9.041, 18.364], [4.024, 2.084, 18.471], [2.482, 0.615, 20.757], [10.215, 0.952, 14.254], [4.231, 8.628, 22.525], [9.491, 3.71, 18.379], [7.728, 3.379, 22.512], [4.377, 4.967, 15.496], [1.671, 7.515, 17.457], [9.483, 2.086, 22.142], [2.481, 8.589, 20.57], [4.228, 3.383, 22.511], [0.733, 10.0, 21.053], [8.641, 6.437, 15.493], [7.586, 4.28, 18.858], [9.377, 8.61, 16.861], [10.403, 6.881, 16.643], [6.657, 6.943, 18.219], [7.734, 4.752, 21.043], [0.732, 6.187, 22.571], [1.423, 2.268, 17.303], [4.233, 0.944, 22.57], [5.979, 3.342, 20.556], [5.98, 8.59, 20.57], [3.669, 6.877, 15.135], [9.004, 1.813, 17.735], [0.733, 0.942, 22.572], [0.735, 3.381, 22.51], [5.863, 4.327, 16.741], [2.482, 7.334, 22.149], [0.812, 4.37, 18.929], [7.738, 6.186, 22.573], [9.482, 0.609, 20.762], [5.984, 0.615, 20.759], [4.279, 4.604, 18.94], [2.884, 4.314, 16.504], [7.44, 3.621, 14.312], [5.325, 8.434, 13.708], [9.483, 5.865, 20.755], [9.48, 8.586, 20.568], [4.232, 6.188, 22.569], [7.783, 2.312, 15.916], [7.731, 10.0, 21.055], [5.982, 2.09, 22.14], [8.73, 4.026, 16.484], [2.612, 3.52, 18.391], [10.078, 2.88, 14.684], [6.276, 1.748, 17.075], [2.483, 2.091, 22.139], [4.311, 9.552, 18.878], [2.481, 5.867, 20.755], [0.704, 9.996, 18.905], [0.197, 0.283, 16.242], [9.28, 4.757, 14.265], [7.732, 0.941, 22.575], [9.484, 7.333, 22.149], [0.732, 8.628, 22.525], [5.984, 7.336, 22.151], [6.038, 6.364, 15.286], [7.728, 8.627, 22.526], [5.408, 8.718, 16.4], [3.686, 8.494, 9.941], [8.396, 0.656, 15.055], [3.546, 1.248, 13.769], [4.494, 0.652, 17.41], [0.523, 5.624, 15.109], [8.38, 8.587, 14.654], [6.559, 5.216, 13.582], [1.254, 3.604, 15.526], [4.317, 3.984, 13.718], [9.997, 4.332, 12.424], [1.955, 6.522, 14.093], [7.021, 2.0, 12.722]]}, "structure_after_r2SCAN": {"cell_angstrom": [10.5, 10.5, 28.0], "elements": "O Si O O O O Si O O O Si O O O Si O O Si O Si O Si O O O Si O Si Si O Si Si O O O O Si O O O O O Si O O O O O Si Si Si Si O O O O O O O O Si O O Si Si Si O O Si O Si O O Hf O Hf Hf Hf Hf O Hf O Hf Hf O O Hf O Hf O Hf O Hf O O Hf O O O Hf O Hf O O O O O O O O O O Hf O O O O O O O O O O O Hf Hf Hf O Hf O O Hf O O O O Hf O Hf O Hf O O O Li O Li Li O Na Li Li O O Li Na", "tags": "010100001001101001000101011101000010001111011110110101011011111010010011112211221221121212112222111112212221122121222111122212211112121112222121111111111111", "positions_angstrom": [[2.121, 7.28, 5.425], [6.695, 9.019, 10.046], [10.264, 1.556, 8.16], [9.243, 5.917, 17.824], [2.691, 8.242, 7.914], [8.355, 8.876, 6.98], [4.831, 10.38, 6.309], [0.05, 10.174, 6.199], [7.387, 9.685, 12.622], [6.27, 8.581, 8.547], [0.687, 0.964, 6.936], [0.194, 9.508, 13.761], [1.388, 2.259, 10.047], [10.127, 7.461, 5.796], [0.712, 9.152, 12.298], [0.096, 8.623, 8.212], [5.405, 4.219, 6.575], [4.819, 5.47, 10.346], [1.073, 3.748, 7.765], [0.381, 2.865, 8.919], [3.674, 9.359, 5.73], [9.988, 4.811, 10.822], [3.021, 3.514, 5.902], [8.732, 5.735, 10.39], [0.8, 4.905, 5.441], [4.97, 7.802, 15.022], [4.172, 4.073, 10.879], [5.715, 9.731, 12.602], [0.868, 6.426, 6.009], [1.6, -0.002, 11.766], [1.425, 3.586, 6.19], [3.498, 0.993, 8.531], [4.831, 1.484, 5.835], [4.603, 10.494, 7.901], [5.113, 0.638, 12.966], [6.742, 6.724, 6.818], [9.913, 8.779, 6.75], [4.023, 2.496, 8.133], [3.396, 0.73, 10.109], [2.415, 5.314, 12.424], [2.589, 10.471, 16.786], [8.001, 6.192, 12.903], [6.857, 8.356, 7.062], [3.662, 6.596, 10.631], [0.911, 5.525, 10.481], [9.759, 3.626, 9.728], [6.132, 5.626, 11.285], [1.055, 6.288, 7.627], [2.011, 6.525, 11.226], [7.623, 6.343, 11.37], [1.317, 7.613, 8.517], [1.519, 1.031, 16.212], [0.813, 2.128, 5.786], [9.849, 9.085, 11.375], [2.126, 0.716, 7.679], [1.545, 7.698, 12.395], [5.368, 9.294, 10.984], [6.137, 9.443, 6.066], [9.205, 1.005, 12.215], [1.67, 7.754, 10.059], [2.212, 1.34, 11.075], [2.727, 2.421, 12.208], [7.501, 9.994, 18.667], [5.452, 5.758, 7.188], [8.617, 10.152, 11.585], [3.242, 7.932, 6.397], [4.287, 6.706, 6.581], [7.755, 10.257, 10.171], [4.372, 2.923, 6.59], [5.309, 5.519, 8.795], [3.342, 3.97, 12.292], [7.426, 7.785, 10.723], [1.783, 1.431, 14.665], [9.336, 10.355, 17.759], [2.307, 3.399, 20.395], [4.057, 4.814, 20.881], [5.539, 3.234, 18.309], [7.318, 5.765, 16.833], [4.056, 10.061, 20.894], [5.811, 5.926, 20.6], [5.96, 8.827, 18.234], [9.306, 3.396, 20.399], [0.556, 4.811, 20.881], [2.217, 9.093, 18.233], [3.862, 2.154, 18.317], [2.306, 0.674, 20.598], [10.103, 1.02, 14.137], [4.056, 8.687, 22.366], [9.328, 3.774, 18.232], [7.553, 3.438, 22.353], [4.238, 5.054, 15.383], [1.524, 7.569, 17.326], [9.308, 2.145, 21.982], [2.306, 8.647, 20.411], [4.053, 3.442, 22.351], [0.558, 10.059, 20.894], [8.505, 6.517, 15.381], [7.414, 4.344, 18.697], [9.214, 8.684, 16.751], [10.242, 6.952, 16.542], [6.5, 7.026, 18.068], [7.559, 4.811, 20.884], [0.556, 6.245, 22.411], [1.282, 2.336, 17.137], [4.057, 1.002, 22.411], [5.804, 3.401, 20.397], [5.804, 8.649, 20.411], [3.546, 6.971, 14.99], [8.845, 1.878, 17.586], [0.557, 1.001, 22.412], [0.56, 3.44, 22.351], [5.709, 4.407, 16.598], [2.307, 7.392, 21.99], [0.646, 4.433, 18.769], [7.562, 6.245, 22.414], [9.306, 0.668, 20.603], [5.809, 0.674, 20.6], [4.115, 4.677, 18.77], [2.736, 4.394, 16.349], [7.329, 3.672, 14.171], [5.239, 8.513, 13.575], [9.308, 5.924, 20.596], [9.305, 8.645, 20.409], [4.057, 6.246, 22.41], [7.644, 2.363, 15.778], [7.555, 10.059, 20.896], [5.807, 2.149, 21.981], [8.588, 4.096, 16.331], [2.448, 3.587, 18.238], [9.969, 2.929, 14.57], [6.111, 1.822, 16.909], [2.308, 2.15, 21.98], [4.147, 9.614, 18.725], [2.306, 5.926, 20.595], [0.55, 10.07, 18.755], [0.041, 0.352, 16.12], [9.159, 4.818, 14.185], [7.557, 1.0, 22.416], [9.308, 7.392, 21.99], [0.557, 8.687, 22.366], [5.809, 7.394, 21.992], [5.915, 6.448, 15.15], [7.552, 8.686, 22.367], [5.278, 8.809, 16.251], [3.644, 8.533, 10.015], [8.262, 0.723, 14.891], [3.498, 1.303, 13.741], [4.335, 0.709, 17.269], [0.39, 5.678, 15.032], [8.252, 8.68, 14.582], [6.439, 5.239, 13.474], [1.123, 3.676, 15.41], [4.262, 4.025, 13.636], [9.933, 4.383, 12.342], [1.819, 6.587, 14.068], [6.964, 2.064, 12.599]]}, "run_times": ["melt and quench of 2 cells with the learned potential PET-MAD, 64 runs (156 atoms): 2,222 to 4,991 s each on 4 vCPUs (AMD EPYC, Intel Xeon).", "r²SCAN relaxation, 127 runs (156 atoms): 95 to 758 s each on 16 vCPUs (AMD EPYC, Intel Xeon).", "HSE06 single point, 4 runs (156 atoms): 324 to 595 s each on 16 vCPUs (AMD EPYC, Intel Xeon)."]}